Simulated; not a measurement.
{"formula": "Cs2SnBr2F4", "space_group": "I4/mmm", "property": "band gap", "method": {"name": "HSE06, without phonons or spin–orbit coupling, but for the values that name the coupling", "program": "dft"}, "notes": ["The change that spin–orbit coupling makes to the gap is from HSE06 made self-consistent with it."], "structure": {"cell": {"a": 7.182, "c": 8.587}, "sites": [["Cs", "4d", 0, 0.5, 0.25], ["Sn", "2a", 0, 0, 0], ["Br", "4e", 0, 0, 0.2986], ["F", "8h", 0.1959, 0.1959, 0]], "relaxed_in": "r²SCAN+rVV10", "starting_structure": "a calculated one from the Alexandria database"}, "values": {"band_gap_eV": 4.85, "gap_type": "direct", "valence_top_at": "Γ", "conduction_bottom_at": "Γ", "least_direct_gap_eV": 4.85, "band_gap_with_spin_orbit_eV": 4.73, "least_direct_gap_with_spin_orbit_eV": 4.73}, "ground_state": {"method": "r²SCAN+rVV10", "program": "dft", "energy_above_hull_meV_per_atom": 45, "band_gap_eV": 4.03, "band_gap_with_spin_orbit_eV": 3.92, "magnetic_order": "none"}, "notes_on_the_results": {"on_the_method": {"known_error": "In our tests on ten ionic halides to which it gave 4 to 6 eV, HSE06 was 1.1 to 2.6 eV narrower than the measured band gap."}}, "run_times": {"this_property": ["HSE06 single point with band energies (9 atoms, 3×3×3 k-mesh, bands at 3 k-points): 6 s on 16 vCPUs (Intel Xeon).", "HSE06 single point (9 atoms, 16 k-points): 6 s on 16 vCPUs (Intel Xeon).", "HSE06+SOC single point (9 atoms, 16 k-points): 33 s on 16 vCPUs (Intel Xeon).", "Together these used 12 vCPU-minutes."]}}